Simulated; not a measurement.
{"formula": "K3Ta3O6(BO3)2", "space_group": "P-62m", "property": "piezoelectric response", "method": {"name": "r²SCAN, from the Berry phases and stresses of strained cells, the Born charges and the vibrations at Γ, at 0 K", "program": "dft", "known_error": "In our tests of r²SCAN on three crystals like wurtzite, d₃₃ was 2 to 20% from the measured one, and a soft crystal's coefficients, or those whose electrons' and atoms' parts largely cancel, can be much further off."}, "notes": ["The coefficients are the independent ones of one domain, in Voigt's notation, with x along a and y in the plane of a and b. e is for a held strain, and d for a free crystal. Both change sign in the inverted crystal.", "The values leave out spin–orbit coupling.", "The remaining notes are on the crystal's structure and ground state.", "In a wide-gap oxide of Ti, V, Nb, Ta, Mo or W, the gap in r²SCAN is typically 0 to 15% below the measured edge of absorption, by our tests."], "structure": {"cell": {"a": 8.804, "c": 3.904}, "sites": [["K", "3f", 0.4045, 0, 0], ["Ta", "3g", 0.7537, 0, 0.5], ["B", "2d", "1/3", "2/3", 0.5], ["O", "3f", 0.7367, 0, 0], ["O", "3g", 0.1802, 0, 0.5], ["O", "6k", 0.1879, 0.6846, 0.5]], "relaxed_in": "r²SCAN", "starting_structure": "a measured one from the Crystallography Open Database"}, "values": {"largest_longitudinal_e_C_per_m2": 0.36, "largest_longitudinal_d_pC_per_N": 1.7, "largest_shear_d_pC_per_N": 3.5, "size_of_hydrostatic_d_pC_per_N": 0.0, "largest_longitudinal_g_mV_m_per_N": 9.6, "largest_thickness_coupling_k2_percent": 0.2, "largest_shear_thickness_coupling_k2_percent": 0.7, "largest_clamped_film_e31f_C_per_m2": 0.49, "largest_harvesting_figure_GPa": 1.3, "e_C_per_m2": {"e11": -0.36}, "d_pC_per_N": {"d11": -1.7}, "elastic_constants_GPa": {"C11": 326, "C12": 121, "C13": 65.3, "C33": 343, "C44": 26.4}}, "ground_state": {"method": "r²SCAN", "program": "dft", "energy_above_hull_meV_per_atom": 0, "magnetic_order": "none"}, "notes_on_the_results": {"notes": ["The longitudinal e is largest in size along a, at −0.36 C/m². Of that, +0.12 comes from the electrons with the atoms held, and −0.48 from the atoms' shifts.", "A plate's most nearly longitudinal thickness vibration has a coupling k² of up to 0.2%, with the plate's normal along a. Along it, the static permittivity with the cell held is 20.3, and the stiffness against stretching is 326 GPa. A shear thickness vibration's k² is up to 0.7%, with the normal along the lattice's [1 −1 0]. Its motion is along (x, y, z) = (0.50, 0.87, 0.00), with an e of 0.36 C/m² in size and a stiffness at zero field of 103 GPa. The static permittivity along that normal is 20.3.", "In a film that its substrate holds in the plane, the transverse coefficient e₃₁,f, which is the charge on its faces for a stretch in the plane, is up to 0.49 C/m² in size, with the film's normal along a. With that normal, e₃₁,f is +0.49 C/m² for a stretch along (x, y, z) = (0.00, 1.00, 0.00), against +0.07 for one across that. Of the +0.49, −0.16 comes from the electrons with the atoms held, and +0.65 from the atoms' shifts. The harvesting figure e₃₁,f²/ε is up to 1.3 GPa, with the normal along a, where the film's relative permittivity is 20.3.", "In size, the largest longitudinal d is 1.7 pC/N, along a. The largest voltage coefficient g of a plate with electrodes on its faces, which is d over the free crystal's permittivity, both along its normal, is 9.6 mV m/N, along a. The largest shear coefficient of any cut is 3.5 pC/N in size, with the field along the lattice's [1 −1 0], and the shear in a plane that contains the field. The crystal isn't polar, so an equal pressure on all sides gives no polarisation."]}, "run_times": {"this_property": ["r²SCAN DFPT Γ-point phonons, permittivity and Born charges with their ground state (20 atoms, 54 k-points, further k-points of its own for the field's response): 1.9 min on 4 vCPUs (Intel Xeon 6975P-C).", "r²SCAN single point with Berry-phase polarisation, 5 runs (20 atoms, 63 k-points): 13 to 24 s each on 4 vCPUs (AMD EPYC), summing to 89 s.", "Together these used 14 vCPU-minutes."]}}